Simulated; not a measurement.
{"formula": "TlVCl6", "space_group": "R-3", "property": "orbital make-up of the electronic states", "method": {"name": "r²SCAN+rVV10, with Löwdin's projections of the states", "program": "our DFT code", "known_error": "In our tests on 61 crystals, our DFT code and VASP agreed within 0.05 eV on a centre and 1 point on a share nine times in ten, but another choice of orbitals often changes a share by 10 to 60% of itself, and typically moves a centre by 0.1 eV, or by 0.3 for an early metal's d and 0.7 for a metal's p."}, "notes": ["Our DFT code projects the states on free atoms' orbitals, made orthogonal by Löwdin's method, and our own script averages over energy, so counts and shares are approximate.", "A shell's centre is the mean energy of the middle 80% of its filled states, over all its element's atoms, and its marks are the means around their 10% and 90% points. Its count includes its share of the bonds, so a formally empty shell has one too.", "Energies are from the valence-band top, and states are counted down to −17 eV. A shell may have gaps between its marks, so its centre is a mean and needn't be a level. Weight in a distant band can pull a mark far out, and the centre too.", "The shares of the highest filled and the lowest empty state are means over any states that are degenerate with them. Those within 0.3 eV can differ, since a flatter band nearby can outweigh that state.", "The rest of the states lies in shells that aren't named, such as most elements' outer s, or in no orbital, as between the atoms. Most metals' empty p shells aren't projected on, so their neighbours' counts and shares take in part of that weight.", "These states are calculated without spin–orbit coupling, which would split Tl 6p."], "caution": "The crystal's structure or ground state is in some doubt; see the notes after the results.", "values": {"filled_shells": {"Tl 6s": {"electrons_per_atom": 1.9, "centre_eV": -2.82, "lower_mark_eV": -4.5, "upper_mark_eV": -0.4}, "Tl 6p": {"electrons_per_atom": 0.7, "centre_eV": null, "lower_mark_eV": null, "upper_mark_eV": -0.9}, "V 3d": {"electrons_per_atom": 3.4, "centre_eV": null, "lower_mark_eV": null, "upper_mark_eV": -1.5}, "Cl 3p": {"electrons_per_atom": 5.3, "centre_eV": -1.87, "lower_mark_eV": -3.8, "upper_mark_eV": -0.3}}, "shares_within_0.3_eV_of_the_valence_band_top_percent": {"Cl 3p": 93, "Tl 6s": 5, "V 3d": 1}, "shares_within_0.3_eV_of_the_conduction_band_bottom_percent": {"V 3d": 74, "Cl 3p": 23, "Tl 6p": 2, "the rest": 1}, "shares_of_the_highest_filled_state_percent": {"Cl 3p": 84, "Tl 6s": 16}, "shares_of_the_lowest_empty_state_percent": {"V 3d": 80, "Cl 3p": 15, "Tl 6p": 4, "the rest": 1}}, "structure": {"cell": {"a": 9.052, "c": 8.116}, "sites": [["Tl", "3a", 0, 0, 0], ["V", "3b", 0, 0, 0.5], ["Cl", "18f", 0.0529, 0.2242, 0.6623]], "relaxed_in": "r²SCAN+rVV10", "starting_structure": "a calculated one from the Alexandria database"}, "ground_state": {"method": "r²SCAN+rVV10", "program": "our DFT code", "energy_above_hull_meV_per_atom": 45, "magnetic_order": "none"}, "notes_on_the_results": {"notes": ["Part of Tl 6p lies far down, among the s bands, which pull its lower mark down to −14.5 eV, and can pull its centre too, which comes out at −5.78 eV, so neither is given as a value.", "Part of V 3d lies far down, among the s bands, which pull its lower mark down to −6.9 eV, and can pull its centre too, which comes out at −3.13 eV, so neither is given as a value.", "The remaining notes are on the crystal's structure and ground state.", "The crystal's relaxation moved far from the starting structure.", "The crystal's relaxation began in space group P-1 with 8 atoms in the primitive cell, and ended within 0.03 Å of the higher symmetry of space group R-3.", "The crystal's strongest bonds, judged by their lengths, formed chains before its relaxation, and now form a three-dimensional network.", "At its size, the gap in r²SCAN+rVV10 is typically 20 to 40% too narrow, by our tests, and can be under half the real one."]}, "run_times": {"this_property": ["Our DFT code, r²SCAN+rVV10 single point with density of states (8 atoms, 5×5×5 k-mesh, 10×10×10 k-mesh for the density of states): 32 s on 16 vCPUs (Intel Xeon)."]}}